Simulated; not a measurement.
{"formula": "Cu5AuZn6", "space_group": "Cmmm", "property": "orbital make-up of the electronic states", "method": {"name": "r²SCAN, with Löwdin's projections of the states", "program": "our DFT code", "known_error": "In our tests on 61 crystals, our DFT code and VASP agreed within 0.05 eV on a centre and 1 point on a share nine times in ten, but another choice of orbitals often changes a share by 10 to 60% of itself, and typically moves a centre by 0.1 eV, or by 0.3 for an early metal's d and 0.7 for a metal's p."}, "notes": ["Our DFT code projects the states on free atoms' orbitals, made orthogonal by Löwdin's method, and our own script averages over energy, so counts and shares are approximate.", "A shell's centre is the mean energy of the middle 80% of its filled states, over all its element's atoms, and its marks are the means around their 10% and 90% points. Its count includes its share of the bonds, so a formally empty shell has one too.", "In our tests against measurement (in arXiv:1505.05245 and arXiv:2007.11150), r²SCAN put the d states of Zn and Cd 1.6 to 3.2 eV too high.", "Energies are from the Fermi level, and states are counted down to −12 eV, or −17 for Zn 3d. A shell may have gaps between its marks, so its centre is a mean and needn't be a level. Weight in a distant band can pull a mark far out, and the centre too.", "Densities of states are of both spins, and are converged to about 5%, except beside narrow peaks and in dips. Those at the Fermi level are averaged over about 0.1 eV, so beside a steep edge they take in its tail.", "These states are calculated without spin–orbit coupling, which would split Au 5d."], "caution": "Some of these results are doubtful; see the notes after them.", "structure": {"cell": {"a": 3.884, "b": 11.685, "c": 6.887}, "sites": [["Cu", "2a", 0, 0, 0], ["Cu", "4i", 0, 0.3338, 0], ["Cu", "4j", 0, 0.3284, 0.5], ["Au", "2d", 0, 0, 0.5], ["Zn", "4l", 0, 0.5, 0.2365], ["Zn", "8n", 0, 0.1704, 0.2424]], "relaxed_in": "r²SCAN", "starting_structure": "a calculated one from the Alexandria database"}, "values": {"filled_shells": {"Cu 3d": {"electrons_per_atom": 9.8, "centre_eV": -3.36, "lower_mark_eV": -4.5, "upper_mark_eV": -2.6}, "Au 5d": {"electrons_per_atom": 9.8, "centre_eV": -5.5, "lower_mark_eV": -7.6, "upper_mark_eV": -3.6}, "Zn 3d": {"electrons_per_atom": 10.0, "centre_eV": -7.81, "lower_mark_eV": -8.3, "upper_mark_eV": -7.1}}, "states_at_the_fermi_level_per_eV_per_atom": 0.24, "mean_states_per_eV_per_atom_in_ranges_from_the_fermi_level": {"−1.5 to 0 eV": 0.3, "−0.3 to 0 eV": 0.25, "0 to 0.3 eV": 0.22, "0 to 1.5 eV": 0.2}, "shares_at_the_fermi_level_percent": {"Cu 3d": 12, "Au 5d": 2, "Zn 3d": 1, "the rest": 85}, "states_at_the_fermi_level_per_eV_per_atom_of_its_element": {"Cu 3d": 0.067, "Au 5d": 0.057, "Zn 3d": 0.006}}, "ground_state": {"method": "r²SCAN", "program": "our DFT code", "energy_above_hull_meV_per_atom": 11, "magnetic_order": "none"}, "notes_on_the_results": {"notes": ["Within 1.5 eV of the Fermi level the density of states, per eV and atom and averaged over about 0.1 eV, is highest (0.36) at −1.40 eV. Within 1.5 eV of the Fermi level it is lowest (0.16) at +1.20 eV.", "The rest of the states lies in shells that aren't named, such as most elements' outer s, or in no orbital, as between the atoms. At the Fermi level it is so large that the named shells are a poor description. Most metals' empty p shells aren't projected on, so their neighbours' counts and shares take in part of that weight.", "The remaining notes are on the crystal's structure and ground state.", "The crystal's relaxation began in space group C2/m with 12 atoms in the primitive cell, and ended within 0.03 Å of the higher symmetry of space group Cmmm."]}, "run_times": {"this_property": ["Our DFT code, r²SCAN single point with density of states (12 atoms, 500 k-points, 3,240-point k-mesh for the density of states): 42 s on 16 vCPUs (AMD EPYC)."]}}